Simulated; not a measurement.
{"formula": "Rb2MgHF3", "space_group": "Immm", "property": "effective masses", "method": {"name": "r²SCAN without spin–orbit coupling or phonons, as the bare bands' conductivity masses, averaged over each edge's carriers at 300 K", "program": "The DFT code and BoltzTraP2 26.3.1", "known_error": "In our tests against HSE06 with spin–orbit coupling, r²SCAN's mean masses were 8% off for the electrons of 12 semiconductors and 13% off for the holes of nine, which were mostly too light."}, "notes": ["A carrier's mass is the harmonic mean over directions.", "The distance to the next band is the least at one k-point, among the states within 0.1 eV of the edge.", "Values are capped at 50 mₑ. A heavier mass is only rough, and the interpolation's noise can make it far too light.", "Coordinates of k are in the reciprocal axes of the conventional cell.", "The remaining notes are on the crystal's structure and ground state.", "The gap in r²SCAN is typically 20 to 30% too narrow, by our tests."], "structure": {"cell": {"a": 4.046, "b": 4.07, "c": 13.83}, "sites": [["Rb", "4i", 0, 0, 0.3507], ["Mg", "2a", 0, 0, 0], ["H", "2b", 0, 0.5, 0.5], ["F", "2d", 0.5, 0, 0.5], ["F", "4i", 0, 0, 0.1445]], "relaxed_in": "r²SCAN", "starting_structure": "a calculated one from the Alexandria database"}, "values": {"electron_mass_mₑ": 0.76, "electron_masses_by_direction_mₑ": {"along b": 0.56, "along a": 0.72, "along c": 1.3}, "electron_density_of_states_mass_mₑ": 0.8, "effective_density_of_conduction_states_at_300_K_per_cm3": 1.8e+19, "conduction_bottom_at": "zone-boundary point k = (0, 0, 1)", "distance_to_the_next_conduction_band_eV": 1.26, "hole_mass_mₑ": 2.5, "hole_masses_by_direction_mₑ": {"along a": 1.3, "along b": 2.2, "along c": "over 50"}, "hole_density_of_states_mass_mₑ": 4.7, "effective_density_of_valence_states_at_300_K_per_cm3": 2.5e+20, "valence_top_at": "zone-boundary point k = (0.5, 0, 0.5)", "distance_to_the_next_valence_band_eV": 2.65}, "ground_state": {"method": "r²SCAN", "program": "dft", "energy_above_hull_meV_per_atom": 16, "magnetic_order": "none"}, "notes_on_the_results": {"notes": ["Holes, whose edge lies at the zone-boundary point k = (0.5, 0, 0.5): 1.33 mₑ along a, 2.24 along b and 77 along c, with a harmonic mean of 2.48. Their density-of-states mass, with all bands and valleys, is 4.65 mₑ. At the edge's own wavevector, the next band lies 2.79 eV lower. Among the states within 0.1 eV of the edge, that vertical distance falls to about 2.65 eV."]}, "run_times": {"this_property": ["r²SCAN single point with band energies, 4 runs (7 atoms, 72 k-points): from 5 s (bands at 114 k-points) to 7 s (bands at 217 k-points) on 4 vCPUs, summing to 23 s.", "r²SCAN single point with band energies, 2 runs (7 atoms, 72 k-points, bands at 320 k-points): 4 to 5 s each on 16 vCPUs.", "BoltzTraP2, band interpolation and Boltzmann transport (7 atoms, 2 bands, 384 irreducible k-points): 5 s on 4 vCPUs (Intel Xeon).", "Together these used 4.3 vCPU-minutes."]}}